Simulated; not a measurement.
{"formula": "LiVO(PO4)", "space_group": "Pnma", "property": "band gap and magnetic moments under pressure", "method": {"name": "r²SCAN+U (U = 1 eV on V), from cells of slightly less and more volume with the shape and atoms relaxed, at 0 K", "program": "dft", "known_error": "In our tests of r²SCAN on nine mostly stiff crystals without moments, the gap's dE/d ln V was on average 1.0 eV from the measured one and its dE/dP 7 meV per GPa, though a soft crystal's error per GPa can be many times that, and those tests say nothing of a magnet's slopes."}, "notes": ["The remaining notes are on the crystal's structure and ground state.", "r²SCAN+U can choose the wrong magnetic order, or give one to a crystal that really has none.", "A U can give moments to a compound with one d electron that really has none, as it does the metal SrVO₃, and VO₂, whose ions really pair."], "values": {"gap_slope_with_pressure_meV_per_GPa": -26.6, "gap_slope_with_log_volume_eV": 2.77, "least_direct_gap_slope_with_log_volume_eV": 2.78, "log_moment_slope_with_log_volume": 0.22, "hydrostatic_bulk_modulus_GPa": 104}, "structure": {"cell": {"a": 7.374, "b": 6.297, "c": 7.215}, "sites": [["Li", "4a", 0, 0, 0], ["V", "4c", 0.1716, 0.25, 0.2792], ["P", "4c", 0.3744, 0.25, 0.8742], ["O", "4c", 0.0467, 0.25, 0.5097], ["O", "4c", 0.2035, 0.25, -0.0012], ["O", "4c", 0.3864, 0.25, 0.3413], ["O", "8d", 0.1286, 0.5555, 0.245]], "relaxed_in": "r²SCAN+U (U = 1 eV on V)", "starting_structure": "a calculated one from the Materials Project"}, "ground_state": {"method": "r²SCAN+U", "program": "dft", "energy_above_hull_meV_per_atom": 0, "band_gap_eV": 1.78, "magnetic_order": "antiferromagnetic"}, "notes_on_the_results": {"notes": ["With 2% less and more volume (steps of 0.02 in ln V), and the shape and atoms relaxed, in the same magnetic order, the pressure changes by +2.24 and −1.92 GPa, which is a bulk modulus of 104 GPa. Each 1% of volume changes a by 0.55%, b by 0.15% and c by 0.30%.", "The r²SCAN+U gap changes by −58 meV when squeezed and by +53 meV when stretched, so dE/d ln V is 2.77 eV and dE/dP is −26.6 meV per GPa.", "The least direct gap changes by −58 meV when squeezed and by +54 meV when stretched, so its dE/d ln V is 2.78 eV and its dE/dP is −26.7 meV per GPa.", "The integral of the spin density's size, which is 0.16 μB per atom, changes by −0.46% when squeezed and by +0.41% when stretched, so d ln m/d ln V is 0.22."]}, "run_times": {"this_property": ["r²SCAN+U relaxation in a fixed cell, 8 runs (32 atoms, 120 k-points, spin-polarised): from 58 s (3 steps) to 2.4 min (7 steps) on 16 vCPUs (AMD EPYC), summing to 12 min.", "r²SCAN+U single point with band energies, 3 runs (32 atoms, 120 k-points, bands at 47 k-points, spin-polarised): 44 to 57 s each on 16 vCPUs (AMD EPYC), summing to 2.5 min.", "Together these used 3.9 vCPU-hours."]}}